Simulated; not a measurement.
{"formula": "K3TcH8", "space_group": "I-42m", "property": "band gap", "method": {"name": "HSE06, without phonons or spin–orbit coupling, but for the values that name the coupling", "program": "dft", "known_error": "In our tests on 150 semiconductors to which it gave 1 to 4 eV, HSE06 missed the measured gap by 0.3 eV on average, and was up to about 1 eV too narrow in ionic ones."}, "notes": ["Coordinates of k are in the reciprocal axes of the conventional cell."], "structure": {"cell": {"a": 6.256, "c": 8.01}, "sites": [["K", "2a", 0, 0, 0], ["K", "4d", 0, 0.5, 0.25], ["Tc", "2b", 0, 0, 0.5], ["H", "8i", 0.1077, 0.1077, 0.3275], ["H", "8i", 0.1898, 0.1898, 0.5516]], "relaxed_in": "r²SCAN", "starting_structure": "a calculated one from the Alexandria database"}, "values": {"band_gap_eV": 3.62, "gap_type": "indirect", "valence_top_at": "zone-boundary point k = (0.5, 0.5, 0.5)", "conduction_bottom_at": "zone-boundary point k = (0, 0, 1)", "least_direct_gap_eV": 3.76, "least_direct_gap_at": "zone-boundary point k = (0.5, 0.5, 0)", "band_gap_with_spin_orbit_eV": 3.61}, "ground_state": {"method": "r²SCAN", "program": "dft", "energy_above_hull_meV_per_atom": 0, "band_gap_eV": 2.63, "magnetic_order": "none"}, "notes_on_the_results": {"notes": ["The gap with spin–orbit coupling is HSE06's, less the 0.01 eV that the coupling takes from the gap in r²SCAN on this structure."]}, "run_times": {"this_property": ["HSE06 single point with band energies (12 atoms, 75 k-points, bands at 5 k-points): 14 s on 16 vCPUs (Intel Xeon).", "r²SCAN+SOC single point with band energies (12 atoms, 75 k-points, with a search for the band edges over many further k-points): 15 s on 16 vCPUs (Intel Xeon).", "Together these used 7.7 vCPU-minutes.", "Of these, the runs added for a study of the band edges with spin–orbit coupling (methods run: r²SCAN+SOC) used 4.0 vCPU-minutes.", "A calculation may also rest on runs that weren't added for it."]}}